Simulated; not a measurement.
{"film": "Ir", "face": "Ir(111)", "precursor": "IrH(CO)4", "co_reactants": ["CH3CH2OH"], "about": "A calculated cycle of thermal atomic layer deposition (ALD), in growth on one face of the film itself, so it says nothing of nucleation on another material. Its values are calculated, and use a measurement only where they say so. The precursor and the process may never have been tried, and volatility wasn't calculated. * marks an adsorbed species, (g) a gas and (s) a solid. Formulas show which atoms are joined, and no multiple bonds.", "caveat": "In rev-vdW-DF2's tests of this slab with Cl, CO and an adatom, a finer k-mesh than the energies' moved an energy of adsorption by up to 0.02 eV (1.0%), a wider cell (where the site was the same) by 0.05 eV (2.3%), and more held layers by 0.06 eV (2.9%), where the percentages are of those energies' mean size.", "series": ["Thermal ALD on Ir(111) with CH3CH2OH, in which the metal's precursor changes", "Thermal ALD on Ir(111) from IrH(CO)4, in which the co-reactant changes", "Thermal ALD from IrH(CO)4 and CH3CH2OH, in which the film or its face changes"], "conditions": "IrH(CO)4 at 10 Pa for 2 s, then CH3CH2OH at 100 Pa for 10 s, each followed by 5 s in vacuum.", "method": {"slab": "The slab was cut from the crystal at rev-vdW-DF2's lattice (a = 3.859 Å), and is 11.1 Å thick, with its lowest 67% of atoms held.", "dft": "Plane-wave PAW DFT in our DFT code. Each adsorbed fragment and each step was calculated alone on a slab about 11 to 14 Å wide. Learned potentials proposed poses and paths, and rev-vdW-DF2 gave the structures and the adsorbates' harmonic vibrations. r²SCAN+rVV10, optB88-vdW and RPBE are single points on those. optB88-vdW is close kin to rev-vdW-DF2, so their agreement shows little. RPBE has no dispersion, and can leave a molecule unbound on those structures, which acts as a false barrier to its landing, so its kinetics means little for bulky precursors.", "network": "The steps were listed by rule: the loss of each ligand, the scissions of small fragments, chosen transfers of H and of ligands, and the ways to volatile products. A step outside that list may be faster. A metal complex or silane that any of our cycles doses is taken only in the pose in which it lands, even where a step makes it on the face. Some have a form that is lower by 0.2 to about 2 eV, so such a step can be far too slow. A larger ligand breaks down only by the one or two routes that a rough search with the learned potential PET-MAD found easiest, and takes H in one order. That choice matters: for one Ru precursor, adding other cycles' carbon fragments cut the growth 7 to 600 times, and the precursor's own deposition thousands of times.", "rates": "Harmonic transition-state theory, on the adsorbates' own modes less a saddle's lowest, with those under 50 cm⁻¹ raised to that, and ideal gases with their full entropy. There's no tunnelling, and equivalent paths count once. Diffusion and a molecule's landing in its adsorbed state are assumed to have no barrier. An atom joins or leaves a solid, with no barrier, as a bare adatom. On a flat face a lone one usually lies well above the solid, so the last ligand may leave more easily at a real step or island. A metal atom can also do so with one of the face's O, as at a kink, and in a further run with one halogen. Either can give etching, which may or may not be real. Where DFT's layers of a compound film's own elements, or of Al or Zn, gather into islands, atoms also pass straight between those and the solids, which can speed etching as well as growth, though a step's values are a lone adatom's. Other atoms first have to leave theirs.", "simulation": "Our own mean-field rate equations, with 15 sites a nm² and nothing fitted to measurements, ran from the clean face for up to 100 cycles. Residues can go on building up for thousands, so even a growth that isn't marked as still changing may later fall, or stop. By-products never return, one with a metal, Si or B but no C or H leaves no faster than its vapour pressure in that functional allows (where it isn't also a reactant, and the calculated solids and 100 Pa of O2 can make it up; RPBE's is often many powers of ten above the others', and can give false etching), and the face keeps its structure. In a cycle, residues stay on top and block the face, and a solid that their chemical potentials favour is only noted. The precursor was also run by itself, on the steps that all its cycles on this face share, and once more with its metal's carbides, nitrides, oxides and phosphides free to grow and one atomic layer of the film within reach. Any carbon of its own can also become graphite, with no barrier, in a third such run, and in no other. In those three its own O, and its N except on a nitride, are crowded as its other fragments are. No other solid has a surface of its own, so the model can miss the growth of an oxide that ends a real window. The cycles ended sooner only where they repeated exactly, or were very slow to integrate. Any others are marked as still changing if their deposit varied by over 5% plus 0.005 atoms a nm² in the last 30, unless they swing. A swing's mean can depend on the time steps. Bare foreign adatoms that are under 1e-20 a site name no solid, unless the face also holds islands of them, or bare carbon chains.", "crowding": "A fragment's binding weakens as in DFT's layers of it, or of one with the same two or more atoms other than H, and steeply beyond the densest, which a small cell can make too sharp for a large ligand. Any other, and NH3, is raised by the layer's spreading pressure times its van der Waals footprint, and if it's volatile by at most its binding. Any attraction in DFT's layers is left out, unless single atoms gather into islands. A gas with a calculated vapour pressure counts as volatile above 1e-4 Pa, a sharp switch that can itself start or stop the growth. Only this cycle's own layers lend their curves, so another cycle on this face may crowd the same fragment differently. A molecule that may lie on top of the layer takes almost no room, so one that evaporates slowly can pile up past a layer. A metal complex's saddle is raised as its reactants are, and any other by the mean of its two sides. There are no hydrogen bonds between unlike species, so NH3 and H2O are hindered too much. In 5678 of our rev-vdW-DF2 calculations of a fragment or a saddle in a layer of another, made after this rule was chosen, the mean rise was 0.52 eV, and 0.80 eV by this rule, whose mean error was 0.50 eV (77% of the rises' mean size). 40% of those layers were of O, CO, Cl or F, and 75% on pure metals. A full layer can jam, since a step's products need their whole size in it, which can give a false lack of growth. Growth can be very sensitive to those sizes: making one residue 7% smaller cut one cycle's a hundredfold, and giving fragments that differ only in H their own sizes, in place of one, moved some onsets by over 200 K, in several functionals alike. The model also assumes that H crowds only H, that bare metal atoms crowd only each other, that a co-reactant's own O, N, halogen, Si, B, Al or Zn species crowd only each other (but for O beside a halide or oxide precursor), and that all the rest crowd each other. In DFT's layers those groups do crowd each other. The assumption stands in for a real layer's defects and for reactions on top of it, so the groups' amounts can add up to more than a real face holds. One further run has a single group. Where a layer was calculated in two cells, and its lone fragment binds more strongly in the wider one than in the narrower, that gain is left out, as is any smaller repulsion."}, "checks_against_measurements": ["This model missed our pass mark against published processes (70% of each outcome right, and temperatures within 50 K, better than guessing their median and 75% in order). So did an earlier version, whose cases guided its changes. It ran at its own doses, on flat faces, and is fitted to no case, but wasn't built blind to any. Growth counted, self-limited or not, at any temperature that the paper tried, unless one foreign solid stayed favoured. The figures are rev-vdW-DF2's. Its new cases are too few for a pass. Of 6 processes that grew the metal, it grew it in 3, but all of those are just old cases with one more dose. In 6 that grew an oxide or a nitride, it grew no metal, but nothing else either. For 7 precursors, its temperatures of decomposition were a mean 219 K from the published ones (42% of the absolute temperature; +162 K with its sign), or 120 K (23%; +40 K) if their carbon can become graphite, against 85 K for guessing their median. Many of the published ones are only upper bounds, and one is disputed. On the old cases, which are no test of the changes, it grew the metal in 19 of the 24 that did (RPBE in 4, and rev-vdW-DF2 in 2 if every adsorbate crowds every other), and wrongly in 3 of the 11 that didn't. It was off by 78 K (16%; +58 K) in 18 lowest reported temperatures of growth, against 47 K for guessing, and by 267 K (50%; +255 K) in 8 of decomposition, or 126 K (24%; +37 K) with graphite, against 86 K. Temperatures outside 50 to 650 °C count as those ends, and without graphite 9 of the 15 precursors didn't decompose below 650 °C. Most of the processes that grew the metal burn the ligands of Ru, Rh or Ir, and none confirms the model's growth from a chloride, or of a silicide or an aluminide.", "Against the tabulated enthalpies of 26 whole reactions of 12 precursors (halides, carbonyls and RuO₄), for each molecule of precursor, the mean absolute error was 1.57 eV (47% of the mean size) in rev-vdW-DF2, 1.59 (47%) in r²SCAN+rVV10, 1.94 (57%) in optB88-vdW and 1.76 (52%) in RPBE. Every one was too far uphill in every method, so the methods' spread doesn't show this error. VASP repeated three of them in all but RPBE, and was a further 0.05 to 0.36 eV uphill (2% to 13% of the error). In rev-vdW-DF2, 93 differences between them of over 0.3 eV (5.1 on average) were 15% off, and 95% had the right sign. So rev-vdW-DF2 missed our pass mark (0.5 eV and 15%). For 3 that burn two precursors' ligands, the mean absolute error was 5.53 eV (8.9% of the mean size) in rev-vdW-DF2, 4.46 (7.1%) in r²SCAN+rVV10, 5.67 (9.1%) in optB88-vdW and 4.88 (7.8%) in RPBE. So rev-vdW-DF2 missed our pass mark (the same).", "Against 15 barriers of small molecules on Ru, Rh, Ir and NiAl, derived from measurements (three are those of functionals that match molecular beams, one of them RPBE), the mean absolute error was 0.41 eV (46% of the mean size) in rev-vdW-DF2, 0.50 (55%) in r²SCAN+rVV10, 0.35 (39%) in optB88-vdW and 0.16 (18%) in RPBE. On average rev-vdW-DF2 put the 7 from the gas 0.56 eV (77%) too low, the 5 splittings on the surface 0.29 eV (31%) too low and the 3 recombinations 0.28 eV (22%) too high. In rev-vdW-DF2, 29 differences between them of over 0.2 eV (0.87 on average) were 58% off, and 86% had the right sign. So rev-vdW-DF2 missed our pass mark (0.2 eV and 25%, with differences under 50% off and 85% right in sign). RPBE met it. Trends between faces are barely tested. No measured case had a halogen, a precursor or a large ligand, or was on Mo or a silicide.", "Against 9 binding energies of H, O and small molecules on Ru, Rh and Ir, derived from measurements, the mean absolute error was 0.33 eV (29% of the mean size) in rev-vdW-DF2, 0.49 (43%) in r²SCAN+rVV10, 0.33 (29%) in optB88-vdW and 0.29 (25%) in RPBE. In rev-vdW-DF2, all of them were too strong. RPBE's error is mostly that of NH₃ and two alkanes, which it binds too weakly or not at all. In rev-vdW-DF2, 7 differences between them of over 0.2 eV (0.61 on average) were 25% off, and 100% had the right sign. So rev-vdW-DF2 missed our pass mark (0.2 eV and 25%, with differences under 50% off and 85% right in sign). Trends between faces are barely tested. No measured case had a halogen, a precursor or a large ligand, or was on Mo or a compound."], "this_network": {"fragments": 55, "steps": {"with a saddle": 80, "with no saddle on their lowest proposed path": 2, "with an estimated top": 2, "dropped, since a fragment of theirs falls apart by itself": 1}, "layers": 10}, "how_steps_are_given": "Each functional's list is the reaction energy and the barrier (electronic, in eV), and log10 of the rate constant per second at 200, 300 and 400 °C. All are for the bare face, and count from reactants that lie apart, so crowding changes them. A rate is the constant times each reactant's coverage, and a landing's is for one site at its dose's pressure. The bonds and the prefactor are rev-vdW-DF2's, and the prefactor goes with the electronic barrier at 300 °C. The lists of fastest steps rank only scissions, chosen transfers and desorption, and not additions or most other reverse steps, which may be faster.", "cycle": {"simulation": "rev-vdW-DF2's at 75 °C", "outcome": "unlimited growth, with solid C favoured", "its last cycle's balance for each Ir atom, to two figures, without traces but with side reactions, which an endless supply of gas can make huge": "IrH(CO)4(g) → Ir(s) + 4 CO(g) + 0.5 H2(g)", "route": "One closed route along that cycle's net flows, for one unit of Ir. Others run beside it, so its net reaction needn't be the balance. On balance this route takes up no CH3CH2OH.", "net": {"reaction": "IrH(CO)4(g) → Ir(s) + 4 CO(g) + 1/2 H2(g)", "electronic energy, and free energy at 200, 300 and 400 °C with each gas at 1 bar, in eV": {"rev-vdW-DF2": [2.59, 0.12, -0.35, -0.81], "r²SCAN+rVV10": [2.79, 0.32, -0.15, -0.61], "optB88-vdW": [2.49, 0.02, -0.45, -0.91], "RPBE": [2.6, 0.12, -0.34, -0.81]}, "agreement": "The functionals agree on the sign at 300 °C, where they differ by up to 0.30 eV, or 93% of its mean size.", "by_other_methods": {"about": "Enthalpy at 298 K, partly from measurement. The gases and the solid's free atoms are in each method, in Gaussians, with rev-vdW-DF2's vibrations. The atoms condense by their elements' measured enthalpies of sublimation (CRC Handbook, 2000), and a compound forms from its elements in rev-vdW-DF2. It has no spin–orbit coupling, whose lowering of a heavy atom would put deposition further downhill. No rate or simulation uses it. Against the tabulated enthalpies of 12 reductions of gaseous halides and oxides by H₂, the mean absolute error was 0.46 eV (20% of the mean size) in ωB97M-V, 0.55 (23%) in ωB97M(2) and 0.35 (15%) in CCSD(T). So ωB97M-V missed our pass mark (0.5 eV and 15%). On the 26 reactions by which the slabs' methods were checked, the mean absolute error was 0.72 eV (21% of the mean size) in ωB97M-V, 0.85 (25%) in ωB97M(2) and 0.32 (9.4%) in CCSD(T). On the 3 that burn ligands, the mean absolute error was 1.68 eV (2.7% of the mean size) in ωB97M-V, 1.68 (2.7%) in ωB97M(2) and 0.32 (2.1%) in CCSD(T) (on the 1 that gave a value). No scored case had Rh or Ir.", "enthalpy_at_25_°C_eV": {"CCSD(T)": 1.64, "ωB97M-V": 1.5, "ωB97M(2)": 2.29}}}, "doses": [{"dose": "IrH(CO)4", "sum": "IrH(CO)4(g) → Ir(s) + 4 CO(g) + 1/2 H2(g)", "steps": [{"step": "IrH(CO)4(g) → IrH(CO)2* + 2 CO*", "note": "No minimum was found for IrH(CO)4*, whose pieces stand for it.", "rev-vdW-DF2": [-4.91, 0.0, 3.7, 3.6, 3.6], "r²SCAN+rVV10": [-5.63, 0.0, 3.7, 3.6, 3.6], "optB88-vdW": [-4.89, 0.0, 3.7, 3.6, 3.6], "RPBE": [-3.58, 0.0, 3.7, 3.6, 3.6]}, {"step": "IrH(CO)2* + CO* → IrH(CO)3*", "rev-vdW-DF2": [0.48, 0.5, 7.1, 8.0, 8.7], "r²SCAN+rVV10": [0.54, 0.56, 6.4, 7.5, 8.2], "optB88-vdW": [0.51, 0.51, 7.0, 8.0, 8.6], "RPBE": [0.57, 0.57, 6.4, 7.4, 8.2], "bonds_at_the_saddle": "Ir–C 2.43 Å", "log10_prefactor": 12.4}, {"step": "IrH(CO)3* → Ir(CO)3* + H*", "rev-vdW-DF2": [-0.15, 0.12, 12.3, 12.5, 12.7], "r²SCAN+rVV10": [-0.14, 0.14, 12.1, 12.3, 12.5], "optB88-vdW": [-0.17, 0.12, 12.3, 12.5, 12.6], "RPBE": [-0.15, 0.12, 12.3, 12.5, 12.7], "bonds_at_the_saddle": "Ir–H 2.63 Å", "log10_prefactor": 13.6}, {"step": "Ir(CO)3* → Ir(CO)2* + CO*", "rev-vdW-DF2": [-0.28, 0.08, 12.1, 12.2, 12.3], "r²SCAN+rVV10": [-0.33, 0.08, 12.0, 12.2, 12.3], "optB88-vdW": [-0.31, 0.05, 12.4, 12.5, 12.6], "RPBE": [-0.39, 0.05, 12.4, 12.5, 12.6], "bonds_at_the_saddle": "Ir–C 2.45 Å", "log10_prefactor": 12.9}, {"step": "Ir(CO)2* → Ir(CO)* + CO*", "rev-vdW-DF2": [-0.04, 0.29, 9.3, 9.8, 10.2], "r²SCAN+rVV10": [-0.11, 0.22, 10.0, 10.4, 10.7], "optB88-vdW": [-0.03, 0.3, 9.2, 9.7, 10.1], "RPBE": [0.04, 0.43, 7.8, 8.6, 9.2], "bonds_at_the_saddle": "Ir–C 2.98 Å", "log10_prefactor": 12.4}, {"step": "Ir(CO)* → Ir* + CO*", "rev-vdW-DF2": [0.11, 0.48, 7.4, 8.2, 8.8], "r²SCAN+rVV10": [0.08, 0.45, 7.6, 8.4, 9.0], "optB88-vdW": [0.12, 0.52, 6.9, 7.9, 8.5], "RPBE": [0.26, 0.73, 4.7, 6.0, 7.0], "bonds_at_the_saddle": "Ir–C 2.27 Å", "log10_prefactor": 12.4}, {"step": "CO* → CO(g)", "times": "4", "rev-vdW-DF2": [2.18, 2.18, -6.5, -2.7, 0.0], "r²SCAN+rVV10": [2.43, 2.43, -9.2, -4.8, -1.8], "optB88-vdW": [2.13, 2.13, -6.0, -2.3, 0.4], "RPBE": [1.8, 1.8, -2.5, 0.7, 2.9], "log10_prefactor": 16.5}, {"step": "2 H* → H2*", "times": "1/2", "rev-vdW-DF2": [0.96, 1.01, 4.0, 6.0, 7.3], "r²SCAN+rVV10": [1.18, 1.19, 2.2, 4.4, 6.0], "optB88-vdW": [0.88, 0.95, 4.7, 6.5, 7.8], "RPBE": [0.77, 0.93, 4.9, 6.7, 7.9], "bonds_at_the_saddle": "H–H 0.76 Å", "log10_prefactor": 14.9}, {"step": "H2* → H2(g)", "times": "1/2", "rev-vdW-DF2": [0.05, 0.05, 11.1, 11.0, 11.0], "r²SCAN+rVV10": [0.06, 0.06, 11.0, 10.9, 10.9], "optB88-vdW": [0.06, 0.06, 11.0, 10.9, 10.9], "RPBE": [-0.02, 0.0, 11.8, 11.6, 11.5], "log10_prefactor": 11.4}, {"step": "Ir* → Ir(s)", "reaction_energy_eV": {"rev-vdW-DF2": -1.83, "r²SCAN+rVV10": -1.93, "optB88-vdW": -1.73, "RPBE": -1.72}}]}]}, "competing_reactions": {"fastest_steps_of_each_reactant_and_ligand": {"CH3CH2OH*": [{"step": "CH3CH2OH* → CH3CH2OH(g)", "rev-vdW-DF2": [0.79, 0.79, 8.8, 10.1, 11.0], "r²SCAN+rVV10": [1.0, 1.0, 6.5, 8.3, 9.4], "optB88-vdW": [0.83, 0.83, 8.4, 9.8, 10.7], "RPBE": [-0.04, 0.0, 13.0, 13.1, 13.1], "log10_prefactor": 17.0}, {"step": "CH3CH2OH* → CH3CHOH* + H*", "rev-vdW-DF2": [-0.24, 0.66, 7.6, 8.6, 9.4], "r²SCAN+rVV10": [-0.35, 0.7, 7.2, 8.3, 9.1], "optB88-vdW": [-0.18, 0.75, 6.7, 7.9, 8.7], "RPBE": [0.0, 0.69, 7.4, 8.5, 9.2], "bonds_at_the_saddle": "C–H 1.60 Å", "log10_prefactor": 14.5}, {"step": "CH3CH2OH* → CH3CH2O* + H*", "rev-vdW-DF2": [0.1, 0.71, 7.0, 7.9, 8.6], "r²SCAN+rVV10": [0.02, 0.77, 6.2, 7.3, 8.1], "optB88-vdW": [0.11, 0.75, 6.5, 7.6, 8.3], "RPBE": [0.3, 0.74, 6.6, 7.6, 8.4], "bonds_at_the_saddle": "O–H 1.45 Å", "log10_prefactor": 14.1}], "CO*": [{"step": "CO* → CO(g)", "values": "as above"}, {"step": "CO* → C* + O*", "rev-vdW-DF2": [1.25, 3.12, -20.5, -14.8, -10.8], "r²SCAN+rVV10": [1.18, 3.24, -21.8, -15.9, -11.8], "optB88-vdW": [1.36, 3.23, -21.7, -15.8, -11.7], "RPBE": [1.66, 3.49, -24.5, -18.1, -13.6], "bonds_at_the_saddle": "C–O 1.82 Å", "log10_prefactor": 12.6}]}, "the_precursor_alone": {"about": "One dose and purge of the precursor on the clean face at 400 °C, in rev-vdW-DF2's simulation.", "gases_given_off_less_taken_up_per_nm2": {"CO(g)": 460000, "IrH(CO)4(g)": -120000, "H2(g)": 58000}, "left_on_each_nm2": {}, "one_of_its_routes": "IrH(CO)4(g) → Ir(s) + 4 CO(g) + 1/2 H2(g)", "steps": [{"step": "IrH(CO)4(g) → IrH(CO)2* + 2 CO*", "values": "as above"}, {"step": "IrH(CO)2* → Ir(CO)2* + H*", "rev-vdW-DF2": [0.05, 0.18, 10.9, 11.2, 11.4], "r²SCAN+rVV10": [0.06, 0.18, 10.9, 11.1, 11.4], "optB88-vdW": [0.02, 0.2, 10.7, 11.0, 11.2], "RPBE": [0.03, 0.31, 9.5, 10.0, 10.4], "bonds_at_the_saddle": "Ir–H 2.36 Å", "log10_prefactor": 12.8}, {"step": "Ir(CO)2* → Ir(CO)* + CO*", "values": "as above"}, {"step": "Ir(CO)* → Ir* + CO*", "values": "as above"}, {"step": "CO* → CO(g)", "times": "4", "values": "as above"}, {"step": "2 H* → H2*", "times": "1/2", "values": "as above"}, {"step": "H2* → H2(g)", "times": "1/2", "values": "as above"}, {"step": "Ir* → Ir(s)", "values": "as above"}]}, "by_thermodynamics": {"about": "Each reactant's most favourable overall reaction by itself or with the film, whatever its rate, among the calculated solids and this network's gases, by rev-vdW-DF2's free energy at 300 °C.", "IrH(CO)4": {"reaction": "IrH(CO)4(g) → Ir(s) + 7/4 C(s) + 2 CO2(g) + 1/4 CH4(g)", "electronic energy, and free energy at 200, 300 and 400 °C with each gas at 1 bar, in eV": {"rev-vdW-DF2": [-2.73, -2.99, -3.06, -3.13], "r²SCAN+rVV10": [-2.81, -3.07, -3.14, -3.21], "optB88-vdW": [-2.6, -2.86, -2.94, -3.01], "RPBE": [-2.0, -2.26, -2.33, -2.4]}, "agreement": "The functionals agree on the sign at 300 °C, where they differ by up to 0.81 eV, or 28% of its mean size."}, "CH3CH2OH": {"reaction": "CH3CH2OH(g) → 1/2 CO2(g) + 3/2 CH4(g)", "electronic energy, and free energy at 200, 300 and 400 °C with each gas at 1 bar, in eV": {"rev-vdW-DF2": [-0.68, -1.36, -1.48, -1.6], "r²SCAN+rVV10": [-0.68, -1.36, -1.48, -1.6], "optB88-vdW": [-0.71, -1.4, -1.52, -1.63], "RPBE": [-0.92, -1.61, -1.72, -1.84]}, "agreement": "The functionals agree on the sign at 300 °C, where they differ by up to 0.24 eV, or 15% of its mean size."}}, "decomposition_in_the_gas": {"method": "Single points in Gaussian bases in our DFT code, on PBE0-D3(BJ) structures, for the single steps that a search with the learned potential OrbMol-v2 found likeliest. Saddles have transition-state theory's rates, and bonds that break without one a ceiling, from rejoining at every collision. The rates are for 10 Pa of the vapour in 100 Pa of N2, and are forward ones alone, so less is lost where the products rejoin. Surfaces, chains and routes of several steps aren't counted, and can be far faster. Against 5 measured rates of silanes' and aluminium alkyls' eliminations at high pressure, the rates were off by a mean factor of 18.1 in ωB97M-V, 19.8 in PBE0-D3(BJ) and 86.0 in r²SCAN-D4. As free-energy barriers, in ωB97M-V, 8 differences between them of over 0.2 eV (0.68 on average) were 29% off, and 100% had the right sign. So ωB97M-V missed our pass mark (tenfold, with differences under 50% off and 85% right in sign). No transition metal's rate was checked, nor the slowing at low pressure. These rates aren't in the simulation.", "IrH(CO)4": {"fastest_at_400_°C": "IrH(CO)4 → IrH(CO)3 + CO", "log10 of a ceiling on the calculated channels' forward rate per second at 200, 300 and 400 °C": {"ωB97M-V": [4.3, 5.4, 6.0], "PBE0-D3(BJ)": [3.1, 4.5, 5.4], "r²SCAN-D4": [2.6, 4.2, 5.2], "ωB97M(2)": [3.8, 5.0, 5.8], "CCSD(T)": [4.7, 5.6, 6.1]}}, "CH3CH2OH": {"fastest_at_400_°C": "CH3CH2OH → C2H4 + H2O", "log10 of the calculated channels' forward rate per second at 200, 300 and 400 °C": {"ωB97M-V": [-16.4, -11.2, -7.5], "PBE0-D3(BJ)": [-16.1, -10.9, -7.2], "r²SCAN-D4": [-14.7, -9.7, -6.2], "ωB97M(2)": [-16.9, -11.6, -7.8], "CCSD(T)": [-17.1, -11.8, -7.9]}}}}, "simulated_growth": {"about": "Simulated every 25 °C. Growth is the metal's atoms a nm² in the last cycle, and counts from 0.15. It's unlimited, as in chemical vapour deposition, if it's over 30 or if a dose of the precursor by itself still deposits over a quarter as much after 200 to 1,900 s of it, on the shared steps, which lack any traps or routes that this cycle's add. That deposit may then still be changing, by tenfold or more. What one reactant deposits otherwise is named at about that share, and etching is a net loss of the metal. Such rates assume an endless supply of gas. Self-limited growth needn't be saturated, since the cycle may clear the residues that stop a reactant by itself. A window is where growth is self-limited, the metal's share of the deposit is within 9 at.% of the film's, the precursor doesn't go on depositing with its residues, and no foreign solid is named. One is named only if it's favoured at the end of every dose (in unlimited growth, of the precursor's), among the elements and the incomplete set of compounds, nearly all binary, that were calculated. The face also has to hold over one atom a nm² of each of its foreign elements, even if only in whole ligands, so a solid may be favoured within a window too. Of several, the one that gains most for each of its atoms is named, though another may be more stable. All four functionals put every checked deposition from a halide, a carbonyl or RuO4 too far uphill, by about half of its enthalpy's mean size, so a lack of growth, or etching, may be false even where they agree.", "doubt": "The precursor's carbon has no sink in the model's main runs, so any that stays shuts the face, and limits the growth by assumption. A lack of deposition by the precursor alone, or a window's upper end, is therefore no sign that it's stable. In the other limit, if its carbon can also become graphite with no barrier, which may be too easy, the precursor alone first goes on depositing at 75 °C in rev-vdW-DF2. Only bare C atoms and chains become graphite, so any other fragments can jam the face, and delay that by over 100 K.", "rev-vdW-DF2": {"outcomes": {"50 °C": "no growth of Ir", "75 to 650 °C": "unlimited growth, with solid C favoured"}, "°C": [100, 150, 200, 250, 300, 350, 400], "Ir in a cycle": [4.5, 88, 1700, 19000, 110000, 120000, 120000], "Ir from the precursor alone, with no sink for its carbon": [3.6, 88, 1800, 20000, 120000, 120000, 120000], "Ir from the precursor alone, if its residues can form solids, and its carbon graphite, with no barrier": [3.6, 88, 1800, 20000, 120000, 120000, 120000], "C left in broken ligands by its first dose": [0, 0, 0, 0, 0, 0, 0], "at_50_°C_where_the_cycles_give_no_growth": {"left_on_each_nm2": {"Ir(CO)3*": 3.0, "H*": 0.59, "CO*": 0.33}, "most_limiting_step": "CO* → CO(g), in the dose and purge of IrH(CO)4. Its barrier on the bare face is 2.18 eV. Made ten times faster both ways, it raises the growth a few cycles later from 0.1 to 0.42, the most of 5 tried that pile up no residue. Over the last 20 of 200 more cycles the mean growth is 0.42 with that haste, and 0.1 without."}}, "r²SCAN+rVV10": {"outcomes": {"50 to 75 °C": "no growth of Ir", "100 to 650 °C": "unlimited growth, with solid C favoured"}, "°C": [100, 150, 200, 250, 300, 350, 400], "Ir in a cycle": [3.0, 15, 290, 3700, 31000, 120000, 120000], "Ir from the precursor alone, with no sink for its carbon": [1.9, 15, 310, 4200, 34000, 120000, 120000], "Ir from the precursor alone, if its residues can form solids, and its carbon graphite, with no barrier": [1.9, 15, 310, 4200, 34000, 120000, 120000], "C left in broken ligands by its first dose": [0, 0, 0, 0, 0, 0, 0], "at_75_°C_where_the_cycles_give_no_growth": {"left_on_each_nm2": {"Ir(CO)3*": 2.8, "H*": 2.5, "CO*": 0.91, "IrH(CO)3*": 0.071}, "most_limiting_step": "CO* → CO(g), in the dose and purge of IrH(CO)4. Its barrier on the bare face is 2.43 eV. Made ten times faster both ways, it raises the growth a few cycles later from 0.091 to 0.43, the most of 5 tried that pile up no residue. Over the last 20 of 200 more cycles the mean growth is 1.4 with that haste, and 0.091 without."}}, "optB88-vdW": {"outcomes": {"50 °C": "no growth of Ir", "75 °C": "unlimited growth", "100 to 650 °C": "unlimited growth, with solid C favoured"}, "°C": [100, 150, 200, 250, 300, 350, 400], "Ir in a cycle": [6.8, 160, 3100, 32000, 130000, 120000, 120000], "Ir from the precursor alone, with no sink for its carbon": [6.0, 160, 3100, 32000, 130000, 120000, 120000], "Ir from the precursor alone, if its residues can form solids, and its carbon graphite, with no barrier": [6.0, 160, 3100, 32000, 130000, 120000, 120000], "C left in broken ligands by its first dose": [0, 0, 0, 0, 0, 0, 0], "at_50_°C_where_the_cycles_give_no_growth": {"left_on_each_nm2": {"Ir(CO)3*": 2.8, "CO*": 0.44, "Ir(CO)2*": 0.2, "H*": 0.2}, "most_limiting_step": "CO* → CO(g), in the dose and purge of IrH(CO)4. Its barrier on the bare face is 2.13 eV. Made ten times faster both ways, it raises the growth a few cycles later from 0.15 to 0.71, the most of 5 tried that pile up no residue. Over the last 20 of 200 more cycles the mean growth is 0.71 with that haste, and 0.15 without."}}, "RPBE": {"outcomes": {"50 °C": "no growth of Ir", "75 to 100 °C": "unlimited growth", "125 to 650 °C": "unlimited growth, with solid C favoured"}, "°C": [100, 150, 200, 250, 300, 350, 400], "Ir in a cycle": [5.0, 110, 2100, 23000, 120000, 120000, 120000], "Ir from the precursor alone, with no sink for its carbon": [3.5, 110, 2100, 23000, 120000, 120000, 120000], "Ir from the precursor alone, if its residues can form solids, and its carbon graphite, with no barrier": [3.5, 110, 2100, 23000, 120000, 120000, 120000], "C left in broken ligands by its first dose": [0, 0, 0, 0, 0, 0, 0], "at_50_°C_where_the_cycles_give_no_growth": {"left_on_each_nm2": {"Ir(CO)2*": 3.7, "H*": 0.08, "CO*": 0.053}, "most_limiting_step": "Ir(CO)* → Ir* + CO*, in the dose and purge of IrH(CO)4. Its barrier on the bare face is 0.73 eV. Made ten times faster both ways, it raises the growth a few cycles later from 0.058 to 0.18, the most of 6 tried that pile up no residue. Over the last 20 of 200 more cycles the mean growth is 0.18 with that haste, and 0.058 without. It makes a bare adatom, which real growth may not need."}}, "rev-vdW-DF2, if every adsorbate crowds every other": {"50 °C": "no growth of Ir", "75 to 100 °C": "unlimited growth", "125 to 325 °C": "unlimited growth, with solid C favoured", "350 °C": "unlimited growth", "375 to 650 °C": "unlimited growth, with solid C favoured"}}, "one_simulated_cycle": {"about": "Cycle 62 of rev-vdW-DF2's simulation at 75 °C, on each nm². Only the largest amounts are given.", "doses": [{"dose": "IrH(CO)4", "gases_given_off_less_taken_up": {"CO(g)": 5.6, "IrH(CO)4(g)": -1.4, "H2(g)": 0.52}, "left_after_its_purge": {"Ir(CO)3*": 2.4, "CO*": 2.0, "H*": 0.6, "Ir(CO)2*": 0.056}}, {"dose": "CH3CH2OH", "gases_given_off_less_taken_up": {"H2(g)": 0.17, "CO(g)": 0.0078}, "left_after_its_purge": {"CO*": 3.8, "Ir(CO)3*": 1.8, "H*": 0.26}}]}, "simulated_window_up_to_400_°C": {"rev-vdW-DF2": "none", "r²SCAN+rVV10": "none", "optB88-vdW": "none", "RPBE": "none", "agreement": "No functional has one.", "rev-vdW-DF2, if every adsorbate crowds every other": "none"}}